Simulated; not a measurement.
{"formula": "La2Ni4GaSb3", "space_group": "P-4m2", "property": "relaxed structure and formation energy", "method": {"name": "r²SCAN", "program": "dft", "known_error": "On compounds other than oxides and halides in our tests, it missed measured formation enthalpies by 0.06 eV per atom and volumes by 1.6% on average."}, "notes": ["A learned potential took the relaxation's first steps, and DFT finished it. No distortion of lower symmetry was looked for, except any that an order of spins or orbitals brings, so the crystal may be unstable against one.", "The values with spin–orbit coupling rest on a further run, with no atom moved. All the others leave it out.", "The hull is built from a list of measured and predicted phases of these elements, in the same method. Most of those were relaxed by a learned potential and then loosely by DFT, which in a few left the potential's cell as it was.", "In our tests the cohesive energies of 22 transition metals missed by 0.4 eV per atom on average, and a compound carries its elements' errors in proportion.", "The states at the Fermi level are averaged over about 0.1 eV.", "A label such as Ni1 counts that element's sites, in the structure's order.", "Our list of phases has no other structure of this formula, so none was compared."], "values": {"formation_energy_eV_per_atom": -0.753, "energy_above_hull_meV_per_atom": 26, "cohesive_energy_eV_per_atom": 4.45, "band_gap_eV": 0.0, "states_at_fermi_level_per_eV_per_atom": 0.47, "unenhanced_sommerfeld_coefficient_mJ_per_K2_per_mol_of_atoms": 1.11, "density_g_per_cm3": 8.13, "volume_Å3_per_atom": 19.36, "magnetic_order": "none", "formation_energy_with_spin_orbit_eV_per_atom": -0.751, "band_gap_with_spin_orbit_eV": 0.0, "states_at_fermi_level_with_spin_orbit_per_eV_per_atom": 0.47, "dimensions_of_bonding": 3, "is_polar": false, "nearest_neighbours_Å": {"Ni–Ga": 2.5, "Ni–Sb": 2.5, "La–Sb": 3.31}, "neighbours": {"La": "6 Sb (4 at 3.31 and 2 at 3.37 Å), 8 Ni (4 at 3.33 and 4 at 3.37 Å) and 2 Ga at 3.37 Å [1 more Sb at 3.83 Å]", "Ni1 and Ni2": "4 Sb at 2.55 Å, 4 Ni at 3.09 Å and 4 La at 3.33 Å", "Ni3": "2 Ga at 2.50 Å, 3 Sb (2 at 2.50 and 1 at 2.54 Å) and 4 La at 3.37 Å", "Ga": "4 Ni at 2.50 Å, 4 Sb at 3.09 Å and 4 La at 3.37 Å", "Sb1": "4 Ni at 2.50 Å, 4 Ga at 3.09 Å and 4 La at 3.37 Å", "Sb2": "5 Ni (1 at 2.54 and 4 at 2.55 Å) and 4 La at 3.31 Å [1 more La at 3.83 Å]"}, "lowest_mixture_of_other_formulas": [{"formula": "LaSb", "space_group": "Fm-3m", "share_of_atoms": 0.3, "formation_energy_eV_per_atom": -1.534, "structure_is_from": "the Materials Project"}, {"formula": "Ni3GaSb", "space_group": "P-6m2", "share_of_atoms": 0.25, "formation_energy_eV_per_atom": -0.312, "structure_is_from": "our own calculations"}, {"formula": "LaNi2Sb2", "space_group": "P4/nmm", "share_of_atoms": 0.25, "formation_energy_eV_per_atom": -0.742, "structure_is_by_analogy": true}, {"formula": "Ni3Ga", "space_group": "Pm-3m", "share_of_atoms": 0.2, "formation_energy_eV_per_atom": -0.278, "structure_is_from": "the Materials Project"}], "energy_above_that_mixture_meV_per_atom": 26}, "structure": {"cell": {"a": 4.367, "c": 10.151}, "sites": [["La", "2g", 0, 0.5, 0.2478], ["Ni", "1a", 0, 0, 0], ["Ni", "1b", 0.5, 0.5, 0], ["Ni", "2g", 0, 0.5, 0.6204], ["Ga", "1c", 0.5, 0.5, 0.5], ["Sb", "1d", 0, 0, 0.5], ["Sb", "2g", 0, 0.5, 0.8705]], "relaxed_in": "r²SCAN", "before_relaxation": {"source": "a calculated one from the Alexandria database", "space_group": "P-4m2", "cell": {"a": 4.402, "c": 10.158}, "sites": [["La", "2g", 0, 0.5, 0.2469], ["Ni", "1a", 0, 0, 0], ["Ni", "1b", 0.5, 0.5, 0], ["Ni", "2g", 0, 0.5, 0.6203], ["Ga", "1c", 0.5, 0.5, 0.5], ["Sb", "1d", 0, 0, 0.5], ["Sb", "2g", 0, 0.5, 0.8697]]}}, "notes_on_the_results": {"notes": ["The formation energy is relative to double hcp La, ferromagnetic fcc Ni, α-Ga and rhombohedral Sb.", "No lower state came from starting with parallel or opposed spins."]}, "run_times": {"relaxation_and_ground_state": ["The learned potential PET-OMat, first guess at the structure, which DFT may not use (10 atoms): 9 s on 4 vCPUs (AMD EPYC).", "r²SCAN single point, 12 runs (10 atoms): from 17 s (192 k-points, light settings) to 2.3 min (192 k-points, spin-polarised, light settings) on 4 vCPUs, summing to 14 min.", "r²SCAN single point, 2 runs (20 atoms, spin-polarised, light settings): 63 s (98 k-points) and 98 s (128 k-points) on 16 vCPUs (AMD EPYC).", "r²SCAN relaxation (10 atoms, 196 k-points, 5 steps): 2.0 min on 4 vCPUs (Intel Xeon).", "r²SCAN single point with band energies (10 atoms, 256 k-points, bands at 126 k-points): 44 s on 16 vCPUs (Intel Xeon).", "r²SCAN single point with density of states (10 atoms, 147 k-points, 1,176-point k-mesh for the density of states): 17 s on 16 vCPUs (AMD EPYC).", "r²SCAN+SOC single point with density of states (10 atoms, 147 k-points, 1,176-point k-mesh for the density of states): 97 s on 16 vCPUs (AMD EPYC).", "Together these used 2.5 vCPU-hours."]}}